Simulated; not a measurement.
{"formula": "VP5O15", "space_group": "P2_1/m", "property": "Bader charges", "method": {"name": "r²SCAN+rVV10, with Bader's analysis of the density", "program": "our DFT code", "known_error": "In our tests on over 100 crystals, our DFT code's and VASP's mean charges of an element differed by 0.01 e in the median, and by about 0.3 e at most, in perchlorates, where our DFT code's match a calculation with all the electrons."}, "notes": ["Sites are numbered by element in the order of the structure's list, and are given only where an element's atoms differ by 0.05 e or more.", "A Bader charge is not an oxidation state: in a salt it's usually smaller, and in an alloy it also counts how the atoms share the space.", "Our own script averages the atoms' charges, and gives any maximum of the density on a bond between two like atoms of a non-metal or metalloid to those atoms.", "Electrons between the atoms, as in an electride, count as an atom's unless the density has a maximum there.", "The remaining notes are on the crystal's structure and ground state.", "Without a U, r²SCAN+rVV10 can turn an insulating oxide or halide with moments into a metal.", "r²SCAN+rVV10 can give a metal moments that are too large, or that the real one lacks, and can choose the wrong order."], "caution": "The crystal's structure or ground state is in some doubt; see the notes after the results.", "values": {"mean_charges_e": {"V": 2.33, "P": 3.87, "O": -1.45}, "charges_of_unlike_sites_e": {"P1": 3.85, "P2": 3.84, "P3": 3.9, "O1": -1.22, "O2": -1.59, "O3": -1.18, "O4": -1.35, "O5": -1.58, "O6": -1.44, "O7": -1.45, "O8": -1.44, "O9": -1.59}, "mean_basin_volumes_Å3": {"V": 6.7, "P": 2.9, "O": 16.6}}, "structure": {"cell": {"a": 5.061, "b": 13.468, "c": 8.599, "beta": 102.86}, "sites": [["V", "2a", 0, 0, 0], ["P", "2e", 0.0351, 0.25, 0.4838], ["P", "4f", 0.1606, 0.0739, 0.679], ["P", "4f", 0.5017, 0.1408, 0.9842], ["O", "2e", 0.322, 0.25, 0.4652], ["O", "2e", 0.4434, 0.25, 0.0346], ["O", "2e", 0.8437, 0.25, 0.3241], ["O", "4f", 0.0087, 0.5314, 0.2072], ["O", "4f", 0.0271, 0.6607, 0.408], ["O", "4f", 0.1987, 0.6229, 0.9784], ["O", "4f", 0.2814, 0.0065, 0.584], ["O", "4f", 0.3379, 0.0722, 0.0638], ["O", "4f", 0.3912, 0.1399, 0.7987]], "relaxed_in": "r²SCAN+rVV10", "starting_structure": "a calculated one from the Alexandria database"}, "ground_state": {"method": "r²SCAN+rVV10", "program": "our DFT code", "energy_above_hull_meV_per_atom": 106, "magnetic_order": "antiferromagnetic", "kind_of_order_is_decided_in_this_method": false}, "notes_on_the_results": {"notes": ["The basins leave out 5% of the cell, where the density is under 0.001 electrons per bohr³.", "The remaining notes are on the crystal's structure and ground state.", "The magnetic order is undecided, since the lowest states are too close to rank with confidence.", "The ground state's Fermi level lies about 0.3 eV above a gap of about 0.4 eV, with 4 electrons between them for every 84 atoms, and less than 0.1 eV below a gap of about 0.8 eV, with 4 holes between them for every 84 atoms."]}, "run_times": {"this_property": ["Our DFT code, r²SCAN+rVV10 single point with Bader charges (84 atoms, 90 k-points, spin-polarised): 14 min on 16 vCPUs (AMD EPYC)."]}}